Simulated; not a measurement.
{"formula": "SrRu(PO4)2", "space_group": "C2/m", "property": "band gap and magnetic moments under pressure", "method": {"name": "r²SCAN, from cells of slightly less and more volume with the shape and atoms relaxed, at 0 K", "program": "dft", "known_error": "In our tests of r²SCAN on nine mostly stiff crystals without moments, the gap's dE/d ln V was on average 1.0 eV from the measured one and its dE/dP 7 meV per GPa, though a soft crystal's error per GPa can be many times that, and those tests say nothing of a magnet's slopes."}, "notes": ["The remaining notes are on the crystal's structure and ground state.", "r²SCAN can choose the wrong magnetic order, or give one to a crystal that really has none."], "caution": "Some of these results are doubtful; see the notes after them.", "structure": {"cell": {"a": 7.968, "b": 5.23, "c": 7.409, "beta": 94.17}, "sites": [["Sr", "2a", 0, 0, 0], ["Ru", "2c", 0, 0, 0.5], ["P", "4i", 0.3694, 0, 0.7122], ["O", "4i", 0.242, 0, 0.5458], ["O", "4i", 0.3013, 0, 0.8964], ["O", "8j", 0.019, 0.2568, 0.3015]], "relaxed_in": "r²SCAN", "starting_structure": "a calculated one, made by putting other elements into a structure from the Materials Project or the Crystallography Open Database and relaxing it with the learned potential PET-OMat"}, "values": {"gap_slope_with_pressure_meV_per_GPa": null, "gap_slope_with_log_volume_eV": null, "least_direct_gap_slope_with_log_volume_eV": -0.31, "log_moment_slope_with_log_volume": 0.03, "hydrostatic_bulk_modulus_GPa": 68.6}, "ground_state": {"method": "r²SCAN", "program": "dft", "energy_above_hull_meV_per_atom": 5, "band_gap_eV": 0.79, "magnetic_order": "antiferromagnetic"}, "notes_on_the_results": {"notes": ["With 2% less and more volume (steps of 0.02 in ln V), and the shape and atoms relaxed, in the same magnetic order, the pressure changes by +1.42 and −1.33 GPa, which is a bulk modulus of 68.6 GPa. Each 1% of volume changes a by 0.51%, b by 0.07% and c by 0.39%, and the angles too.", "The r²SCAN gap changes by −11 meV when squeezed and by −3 meV when stretched. Those make no single slope, as the bottom of the conduction bands moves to another k-point when stretched. The squeezed side alone gives a dE/d ln V of 0.57 eV and the stretched side −0.17, and neither counts as a result.", "The least direct gap changes by +6 meV when squeezed and by −7 meV when stretched, so its dE/d ln V is −0.31 eV and its dE/dP is 4.5 meV per GPa.", "The integral of the spin density's size, which is 0.17 μB per atom, changes by −0.07% when squeezed and by +0.07% when stretched, so d ln m/d ln V is 0.03.", "A slope of under 1 eV in the volume is within the method's error, so even its sign is unsure.", "The remaining notes are on the crystal's structure and ground state.", "Without a U, the gap in r²SCAN of a compound with moments on an open d shell can be several times too narrow.", "The ground state leaves out spin–orbit coupling, which is strong on Ru, and can change or remove the moments, and with them the order and any gap."]}, "run_times": {"this_property": ["r²SCAN relaxation in a fixed cell, 9 runs (24 atoms, 128 k-points, spin-polarised): from 29 s (2 steps) to 72 s (7 steps) on 16 vCPUs (AMD EPYC), summing to 7.4 min.", "r²SCAN single point with band energies, 3 runs (24 atoms, 128 k-points, spin-polarised): from 34 s (bands at 61 k-points) to 40 s (bands at 82 k-points) on 16 vCPUs (AMD EPYC), summing to 1.8 min.", "Together these used 2.5 vCPU-hours."]}}